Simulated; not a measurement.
{"formula": "ErNiSb", "space_group": "F-43m", "property": "effective masses", "method": {"name": "r²SCAN without spin–orbit coupling or phonons, as the bare bands' conductivity masses, averaged over each edge's carriers at 300 K", "program": "Our DFT code and BoltzTraP2 26.3.1", "known_error": "We have no test on the edges of a gap that may lie between d levels, whose masses depend strongly on the functional."}, "notes": ["The distance to the next band is the least at one k-point, among the states within 0.1 eV of the edge.", "Real 4f levels, which are left out, can lie within the gap, and then take the place of a band edge.", "Spin–orbit coupling splits a degenerate valence top, and in our tests on nine cubic crystals made the holes' density-of-states mass 1.8 times lighter.", "The remaining notes are on the crystal's structure and ground state.", "Er is calculated as trivalent, with its 4f electrons held in the core, so their moment and levels are left out. Its PAW file is pslibrary's, regenerated with an added f projector that was set by agreement with VASP.", "The ground state's values with spin–orbit coupling are our DFT code's without it, plus the changes that VASP finds in r²SCAN, since our DFT code can't add it with our PAW files that hold 4f electrons in the core."], "caution": "The crystal's structure or ground state is in some doubt; see the notes after the results.", "structure": {"cell": {"a": 6.268}, "sites": [["Er", "4a", 0, 0, 0], ["Ni", "4c", 0.25, 0.25, 0.25], ["Sb", "4b", 0.5, 0.5, 0.5]], "relaxed_in": "r²SCAN", "starting_structure": "a measured one from the Crystallography Open Database"}, "values": {"electron_mass_mₑ": 0.64, "electron_density_of_states_mass_mₑ": 2.7, "effective_density_of_conduction_states_at_300_K_per_cm3": 1.1e+20, "conduction_bottom_at": "X", "distance_to_the_next_conduction_band_eV": 2.09, "hole_mass_mₑ": 0.32, "hole_density_of_states_mass_mₑ": 0.97, "effective_density_of_valence_states_at_300_K_per_cm3": 2.4e+19, "valence_top_at": "Γ", "distance_to_the_next_valence_band_eV": 0.0}, "ground_state": {"method": "r²SCAN", "program": "our DFT code", "energy_above_hull_meV_per_atom": 0, "magnetic_order_without_4f_moments": "none"}, "notes_on_the_results": {"notes": ["Three bands meet at the valence top.", "The remaining notes are on the crystal's structure and ground state.", "Without spin–orbit coupling, a narrow gap in r²SCAN of a compound of Sb, Te, Hg or Tl can be too wide as well as too narrow."]}, "run_times": {"this_property": ["Our DFT code, r²SCAN single point with band energies, 7 runs (3 atoms, 7×7×7 k-mesh): from 6 s (bands at 2 k-points) to 11 s (bands at 320 k-points) on 4 vCPUs (AMD EPYC), summing to 57 s.", "BoltzTraP2, band interpolation and Boltzmann transport (3 atoms, 4 bands, 617 irreducible k-points): 39 s on 4 vCPUs (Intel Xeon).", "Together these used 6.4 vCPU-minutes."]}}